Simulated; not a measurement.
{"material": "amorphous Zr₀.₈La₀.₂O₁.₉ on GaN", "family": "amorphous insulators on GaN and silicon carbide", "design": {"channel": "GaN", "host": "Zr", "guest": "La", "share": 0.2, "nitrogen": 0}, "what": "one periodic stack of partly crystallised Zr₀.₈La₀.₂O₁.₉ and GaN(0001), with two interfaces", "formula": "Ga120La8Zr32H18N120O85", "method": "Quenched from the melt with the learned potential PET-MAD, and partly relaxed in r²SCAN with the channel's inner planes held. The barriers use this stack's line-up, HSE06 edges for the channel, and dielectric-dependent PBE0 edges for the vibrating glass. The channel is two mirrored halves, whose backs are capped with hydrogen and face each other across a gap.", "check_against_measurements": {"summary": "Barriers for holes were compared with 18 photoemission values from three groups, mostly of simple oxides on GaN. A change of insulator within one group's values was 0.63 eV off, against 1.03 eV for predicting no change, but among the metal oxides alone it was hardly better than predicting no change. Barriers for electrons failed the same check (1.6 eV off, no better than no change), and oxynitrides, the interface's own dipole and the other properties are unchecked.", "properties": {"barrier for holes": {"bar": "missed, with an error in a change of 0.63 eV, where 0.5 was allowed and predicting no change gives 1.03", "least_change_taken_as_resolved": "0.65 eV"}}, "failed": {"barrier for electrons": "an error in a change of 1.63 eV, against a bar of 0.50 and 1.60 for predicting no change"}}, "known_limit": "Against 12 measured cases on GaN and SiC, ten of this method's conduction edges were within about 0.8 eV, as often high as low. MgO's was about 3 eV too low, and that of an oxide of Al and Ti 1.5 eV too high. So a change in the barrier for electrons between insulators was no better than predicting none.", "caveats": ["By our own rule, a cell is partly crystallised if its cations' strongest Bragg peak is over half a perfect crystal's. Glassy ones have 0.15 to 0.4 of it, and some lie between.", "The hybrid's gaps of these glasses can miss those of real films by about 2 eV either way. Silica's is 9.9 eV against a measured 8.9 (Afanas'ev and Stesmans, 2000), and MgO's barriers on GaN are 2.3 eV for holes and 0.1 for electrons, against a measured 1.2 and 2.8 (Supardan and colleagues, 2019)."], "against_photoemission": "This very pair wasn't compared. In the check's ZrO₂ on GaN, the insulator's conduction edge over the channel's valence edge is 0.32 eV below one group's measured value, and the barrier for holes is 0.75 eV above one group's measured value. This design may miss by another amount.", "quench_ps": 13.8, "partly_crystallised": true, "strongest_bragg_peak_of_the_cations": 0.535, "barriers_ev": {"electrons": 1.457, "holes": 1.095}, "r2scan_gap_at_one_k_point_ev": 2.431, "largest_force_left_ev_angstrom": 0.071, "structure_from_learned_potential": {"lattice_angstrom": [[9.567, 5.524, 0.0], [-9.567, 5.524, 0.0], [0.0, 0.0, 46.875]], "sites_fractional": [["Ga", 0.9981, 0.4992, 0.5978], ["Ga", 0.1687, 0.8343, 0.6002], ["Ga", 0.9997, 0.9988, 0.597], ["Ga", 0.1692, 0.3427, 0.5972], ["Ga", 0.3402, 0.6776, 0.5977], ["Ga", 0.3342, 0.1727, 0.5993], ["Ga", 0.5, 0.5057, 0.5984], ["Ga", 0.6683, 0.8365, 0.5991], ["Ga", 0.5056, 0.0064, 0.5993], ["Ga", 0.6651, 0.3402, 0.599], ["Ga", 0.8391, 0.6671, 0.5975], ["Ga", 0.8428, 0.1686, 0.598], ["N", 0.168, 0.669, 0.5856], ["N", 0.3352, 0.0038, 0.5866], ["N", 0.1667, 0.1704, 0.5858], ["N", 0.3369, 0.5087, 0.584], ["N", 0.5068, 0.8424, 0.5845], ["N", 0.4981, 0.3371, 0.5848], ["N", 0.6707, 0.6701, 0.5858], ["N", 0.8337, 0.9987, 0.5841], ["N", 0.6722, 0.1735, 0.5864], ["N", 0.8321, 0.5, 0.584], ["N", 0.0057, 0.8351, 0.5844], ["N", 0.0026, 0.3378, 0.5836], ["Ga", 0.1668, 0.667, 0.5435], ["Ga", 0.3334, 0.0002, 0.5439], ["Ga", 0.167, 0.1673, 0.5434], ["Ga", 0.3341, 0.5013, 0.5428], ["Ga", 0.5014, 0.8348, 0.543], ["Ga", 0.4998, 0.3337, 0.5432], ["Ga", 0.6672, 0.6672, 0.5435], ["Ga", 0.8329, 0.9996, 0.5428], ["Ga", 0.6675, 0.1677, 0.5439], ["Ga", 0.8329, 0.4996, 0.5428], ["Ga", 0.0012, 0.8334, 0.5429], ["Ga", 0.0002, 0.334, 0.5426], ["N", 0.0, 0.5, 0.5295], ["N", 0.1667, 0.8333, 0.5295], ["N", 0.0, 0.0, 0.5295], ["N", 0.1667, 0.3333, 0.5295], ["N", 0.3333, 0.6667, 0.5295], ["N", 0.3333, 0.1667, 0.5295], ["N", 0.5, 0.5, 0.5295], ["N", 0.6667, 0.8333, 0.5295], ["N", 0.5, 0.0, 0.5295], ["N", 0.6667, 0.3333, 0.5295], ["N", 0.8333, 0.6667, 0.5295], ["N", 0.8333, 0.1667, 0.5295], ["Ga", 0.0, 0.5, 0.4877], ["Ga", 0.1667, 0.8333, 0.4877], ["Ga", 0.0, 0.0, 0.4877], ["Ga", 0.1667, 0.3333, 0.4877], ["Ga", 0.3333, 0.6667, 0.4877], ["Ga", 0.3333, 0.1667, 0.4877], ["Ga", 0.5, 0.5, 0.4877], ["Ga", 0.6667, 0.8333, 0.4877], ["Ga", 0.5, 0.0, 0.4877], ["Ga", 0.6667, 0.3333, 0.4877], ["Ga", 0.8333, 0.6667, 0.4877], ["Ga", 0.8333, 0.1667, 0.4877], ["N", 0.1667, 0.6667, 0.4741], ["N", 0.3333, 1.0, 0.4741], ["N", 0.1667, 0.1667, 0.4741], ["N", 0.3333, 0.5, 0.4741], ["N", 0.5, 0.8333, 0.4741], ["N", 0.5, 0.3333, 0.4741], ["N", 0.6667, 0.6667, 0.4741], ["N", 0.8333, 1.0, 0.4741], ["N", 0.6667, 0.1667, 0.4741], ["N", 0.8333, 0.5, 0.4741], ["N", 0.0, 0.8333, 0.4741], ["N", 1.0, 0.3333, 0.4741], ["Ga", 0.1667, 0.6667, 0.4323], ["Ga", 0.3333, 1.0, 0.4323], ["Ga", 0.1667, 0.1667, 0.4323], ["Ga", 0.3333, 0.5, 0.4323], ["Ga", 0.5, 0.8333, 0.4323], ["Ga", 0.5, 0.3333, 0.4323], ["Ga", 0.6667, 0.6667, 0.4323], ["Ga", 0.8333, 1.0, 0.4323], ["Ga", 0.6667, 0.1667, 0.4323], ["Ga", 0.8333, 0.5, 0.4323], ["Ga", 0.0, 0.8333, 0.4323], ["Ga", 1.0, 0.3333, 0.4323], ["N", 0.0, 0.5, 0.4187], ["N", 0.1667, 0.8333, 0.4187], ["N", 0.0, 0.0, 0.4187], ["N", 0.1667, 0.3333, 0.4187], ["N", 0.3333, 0.6667, 0.4187], ["N", 0.3333, 0.1667, 0.4187], ["N", 0.5, 0.5, 0.4187], ["N", 0.6667, 0.8333, 0.4187], ["N", 0.5, 0.0, 0.4187], ["N", 0.6667, 0.3333, 0.4187], ["N", 0.8333, 0.6667, 0.4187], ["N", 0.8333, 0.1667, 0.4187], ["Ga", 0.0, 0.5, 0.3769], ["Ga", 0.1667, 0.8333, 0.3769], ["Ga", 0.0, 0.0, 0.3769], ["Ga", 0.1667, 0.3333, 0.3769], ["Ga", 0.3333, 0.6667, 0.3769], ["Ga", 0.3333, 0.1667, 0.3769], ["Ga", 0.5, 0.5, 0.3769], ["Ga", 0.6667, 0.8333, 0.3769], ["Ga", 0.5, 0.0, 0.3769], ["Ga", 0.6667, 0.3333, 0.3769], ["Ga", 0.8333, 0.6667, 0.3769], ["Ga", 0.8333, 0.1667, 0.3769], ["N", 0.1667, 0.6667, 0.3633], ["N", 0.3333, 1.0, 0.3633], ["N", 0.1667, 0.1667, 0.3633], ["N", 0.3333, 0.5, 0.3633], ["N", 0.5, 0.8333, 0.3633], ["N", 0.5, 0.3333, 0.3633], ["N", 0.6667, 0.6667, 0.3633], ["N", 0.8333, 1.0, 0.3633], ["N", 0.6667, 0.1667, 0.3633], ["N", 0.8333, 0.5, 0.3633], ["N", 0.0, 0.8333, 0.3633], ["N", 1.0, 0.3333, 0.3633], ["H", 0.3333, 1.0, 0.3415], ["H", 0.1667, 0.1667, 0.3415], ["H", 0.3333, 0.5, 0.3415], ["H", 0.5, 0.8333, 0.3415], ["H", 0.6667, 0.6667, 0.3415], ["H", 0.6667, 0.1667, 0.3415], ["H", 0.8333, 0.5, 0.3415], ["H", 0.0, 0.8333, 0.3415], ["H", 1.0, 0.3333, 0.3415], ["Ga", 0.997, 0.4907, 0.0012], ["Ga", 0.1527, 0.8176, 0.9994], ["Ga", 0.9909, 0.9928, 0.001], ["Ga", 0.1607, 0.3251, 0.0009], ["Ga", 0.3307, 0.6649, 0.0013], ["Ga", 0.3214, 0.1505, 0.9968], ["Ga", 0.4888, 0.4872, 0.0005], ["Ga", 0.6594, 0.8232, 0.0004], ["Ga", 0.4983, 0.992, 0.999], ["Ga", 0.6662, 0.3265, 0.9984], ["Ga", 0.8273, 0.6587, 0.0008], ["Ga", 0.8258, 0.1578, 0.0022], ["N", 0.1617, 0.6591, 0.0143], ["N", 0.326, 0.9873, 0.0114], ["N", 0.1626, 0.1592, 0.0135], ["N", 0.3267, 0.4946, 0.0137], ["N", 0.4971, 0.8281, 0.0144], ["N", 0.4926, 0.3197, 0.0114], ["N", 0.6589, 0.6555, 0.0136], ["N", 0.8239, 0.9894, 0.0145], ["N", 0.6596, 0.1599, 0.0143], ["N", 0.8307, 0.4941, 0.0135], ["N", 0.9915, 0.8263, 0.0142], ["N", 0.9947, 0.3249, 0.0146], ["Ga", 0.1664, 0.6664, 0.0557], ["Ga", 0.3326, 0.9986, 0.0542], ["Ga", 0.167, 0.1658, 0.0552], ["Ga", 0.3326, 0.4995, 0.0555], ["Ga", 0.5002, 0.8334, 0.0557], ["Ga", 0.499, 0.3306, 0.0543], ["Ga", 0.6659, 0.6655, 0.0554], ["Ga", 0.8323, 0.9985, 0.0558], ["Ga", 0.6655, 0.166, 0.0555], ["Ga", 0.8328, 0.499, 0.0553], ["Ga", 0.9991, 0.8325, 0.0556], ["Ga", 0.9997, 0.3326, 0.0559], ["N", 0.0, 0.5, 0.0691], ["N", 0.1667, 0.8333, 0.0691], ["N", 0.0, 0.0, 0.0691], ["N", 0.1667, 0.3333, 0.0691], ["N", 0.3333, 0.6667, 0.0691], ["N", 0.3333, 0.1667, 0.0691], ["N", 0.5, 0.5, 0.0691], ["N", 0.6667, 0.8333, 0.0691], ["N", 0.5, 0.0, 0.0691], ["N", 0.6667, 0.3333, 0.0691], ["N", 0.8333, 0.6667, 0.0691], ["N", 0.8333, 0.1667, 0.0691], ["Ga", 0.0, 0.5, 0.1108], ["Ga", 0.1667, 0.8333, 0.1108], ["Ga", 0.0, 0.0, 0.1108], ["Ga", 0.1667, 0.3333, 0.1108], ["Ga", 0.3333, 0.6667, 0.1108], ["Ga", 0.3333, 0.1667, 0.1108], ["Ga", 0.5, 0.5, 0.1108], ["Ga", 0.6667, 0.8333, 0.1108], ["Ga", 0.5, 0.0, 0.1108], ["Ga", 0.6667, 0.3333, 0.1108], ["Ga", 0.8333, 0.6667, 0.1108], ["Ga", 0.8333, 0.1667, 0.1108], ["N", 0.1667, 0.6667, 0.1245], ["N", 0.3333, 1.0, 0.1245], ["N", 0.1667, 0.1667, 0.1245], ["N", 0.3333, 0.5, 0.1245], ["N", 0.5, 0.8333, 0.1245], ["N", 0.5, 0.3333, 0.1245], ["N", 0.6667, 0.6667, 0.1245], ["N", 0.8333, 1.0, 0.1245], ["N", 0.6667, 0.1667, 0.1245], ["N", 0.8333, 0.5, 0.1245], ["N", 0.0, 0.8333, 0.1245], ["N", 1.0, 0.3333, 0.1245], ["Ga", 0.1667, 0.6667, 0.1662], ["Ga", 0.3333, 1.0, 0.1662], ["Ga", 0.1667, 0.1667, 0.1662], ["Ga", 0.3333, 0.5, 0.1662], ["Ga", 0.5, 0.8333, 0.1662], ["Ga", 0.5, 0.3333, 0.1662], ["Ga", 0.6667, 0.6667, 0.1662], ["Ga", 0.8333, 1.0, 0.1662], ["Ga", 0.6667, 0.1667, 0.1662], ["Ga", 0.8333, 0.5, 0.1662], ["Ga", 0.0, 0.8333, 0.1662], ["Ga", 1.0, 0.3333, 0.1662], ["N", 0.0, 0.5, 0.1799], ["N", 0.1667, 0.8333, 0.1799], ["N", 0.0, 0.0, 0.1799], ["N", 0.1667, 0.3333, 0.1799], ["N", 0.3333, 0.6667, 0.1799], ["N", 0.3333, 0.1667, 0.1799], ["N", 0.5, 0.5, 0.1799], ["N", 0.6667, 0.8333, 0.1799], ["N", 0.5, 0.0, 0.1799], ["N", 0.6667, 0.3333, 0.1799], ["N", 0.8333, 0.6667, 0.1799], ["N", 0.8333, 0.1667, 0.1799], ["Ga", 0.0, 0.5, 0.2216], ["Ga", 0.1667, 0.8333, 0.2216], ["Ga", 0.0, 0.0, 0.2216], ["Ga", 0.1667, 0.3333, 0.2216], ["Ga", 0.3333, 0.6667, 0.2216], ["Ga", 0.3333, 0.1667, 0.2216], ["Ga", 0.5, 0.5, 0.2216], ["Ga", 0.6667, 0.8333, 0.2216], ["Ga", 0.5, 0.0, 0.2216], ["Ga", 0.6667, 0.3333, 0.2216], ["Ga", 0.8333, 0.6667, 0.2216], ["Ga", 0.8333, 0.1667, 0.2216], ["N", 0.1667, 0.6667, 0.2353], ["N", 0.3333, 1.0, 0.2353], ["N", 0.1667, 0.1667, 0.2353], ["N", 0.3333, 0.5, 0.2353], ["N", 0.5, 0.8333, 0.2353], ["N", 0.5, 0.3333, 0.2353], ["N", 0.6667, 0.6667, 0.2353], ["N", 0.8333, 1.0, 0.2353], ["N", 0.6667, 0.1667, 0.2353], ["N", 0.8333, 0.5, 0.2353], ["N", 0.0, 0.8333, 0.2353], ["N", 1.0, 0.3333, 0.2353], ["H", 0.3333, 1.0, 0.257], ["H", 0.1667, 0.1667, 0.257], ["H", 0.3333, 0.5, 0.257], ["H", 0.5, 0.8333, 0.257], ["H", 0.6667, 0.6667, 0.257], ["H", 0.6667, 0.1667, 0.257], ["H", 0.8333, 0.5, 0.257], ["H", 0.0, 0.8333, 0.257], ["H", 1.0, 0.3333, 0.257], ["Zr", 0.834, 0.8206, 0.6583], ["O", 0.4132, 0.9005, 0.753], ["O", 0.7064, 0.5952, 0.8685], ["O", 0.6769, 0.0986, 0.7408], ["Zr", 0.859, 0.0798, 0.7219], ["O", 0.0584, 0.0857, 0.733], ["O", 0.7956, 0.602, 0.8006], ["O", 0.8251, 0.1483, 0.9633], ["O", 0.1046, 0.3388, 0.9119], ["O", 0.1346, 0.6986, 0.7934], ["O", 0.5345, 0.9613, 0.9064], ["La", 0.779, 0.2564, 0.6628], ["O", 0.9602, 0.4081, 0.7967], ["O", 0.31, 0.8582, 0.8597], ["Zr", 0.5, 0.8028, 0.9323], ["O", 0.2383, 0.9112, 0.9089], ["La", 0.529, 0.3837, 0.7947], ["O", 0.177, 0.8277, 0.6412], ["Zr", 0.3162, 0.5375, 0.6605], ["O", 0.0843, 0.7751, 0.962], ["O", 0.5057, 0.0094, 0.6394], ["O", 0.9626, 0.2827, 0.745], ["O", 0.5212, 0.7093, 0.849], ["La", 0.0991, 0.1763, 0.6666], ["O", 0.3298, 0.3852, 0.686], ["Zr", 0.1894, 0.5145, 0.9368], ["O", 0.9004, 0.721, 0.6888], ["O", 0.1789, 0.0081, 0.687], ["O", 0.9919, 0.7455, 0.8487], ["O", 0.099, 0.595, 0.9104], ["Zr", 0.2127, 0.1451, 0.7648], ["O", 0.828, 0.8752, 0.8121], ["Zr", 0.6012, 0.9311, 0.7714], ["O", 0.2926, 0.3586, 0.7581], ["Zr", 0.9171, 0.0809, 0.8155], ["Zr", 0.0196, 0.6463, 0.6644], ["O", 0.1514, 0.3238, 0.9611], ["O", 0.6174, 0.5048, 0.6957], ["O", 0.7754, 0.9252, 0.7523], ["Zr", 0.5043, 0.3705, 0.6644], ["O", 0.9708, 0.4948, 0.6366], ["O", 0.6281, 0.5409, 0.7541], ["O", 0.2628, 0.4861, 0.8104], ["Zr", 0.8026, 0.301, 0.764], ["O", 0.0687, 0.1904, 0.7878], ["O", 0.4969, 0.3947, 0.8456], ["Zr", 0.7534, 0.7392, 0.7764], ["O", 0.6453, 0.3523, 0.6383], ["O", 0.0969, 0.5809, 0.8508], ["O", 0.8204, 0.4416, 0.9034], ["Zr", 0.4161, 0.033, 0.8857], ["O", 0.7961, 0.3954, 0.8452], ["La", 0.3174, 0.2853, 0.9223], ["O", 0.7968, 0.6257, 0.9601], ["O", 0.7015, 0.025, 0.6888], ["Zr", 0.6313, 0.6111, 0.9386], ["O", 0.7023, 0.3244, 0.9601], ["Zr", 0.7811, 0.544, 0.7224], ["Zr", 0.1411, 0.4018, 0.779], ["Zr", 0.0346, 0.8914, 0.7177], ["O", 0.6488, 0.2661, 0.7932], ["O", 0.2763, 0.1095, 0.9574], ["O", 0.4872, 0.1959, 0.6868], ["O", 0.374, 0.6064, 0.9129], ["Zr", 0.3307, 0.0116, 0.6633], ["O", 0.5554, 0.727, 0.7758], ["Zr", 0.2027, 0.7671, 0.7532], ["O", 0.3312, 0.6849, 0.9616], ["O", 0.9701, 0.2649, 0.6932], ["O", 0.4139, 0.9383, 0.693], ["O", 0.6735, 0.8351, 0.64], ["Zr", 0.6709, 0.1614, 0.9354], ["O", 0.2036, 0.5596, 0.7457], ["Zr", 0.2699, 0.2356, 0.8478], ["O", 0.5322, 0.9874, 0.96], ["Zr", 0.1041, 0.935, 0.9365], ["O", 0.0576, 0.1189, 0.8465], ["O", 0.8858, 0.4759, 0.6912], ["O", 0.8792, 0.1711, 0.6358], ["O", 0.6392, 0.7434, 0.9069], ["O", 0.2927, 0.3953, 0.8721], ["O", 0.5313, 0.9517, 0.8108], ["La", 0.4462, 0.5402, 0.7283], ["O", 0.1611, 0.5612, 0.6808], ["La", 0.9672, 0.3527, 0.8745], ["O", 0.4673, 0.474, 0.961], ["O", 0.6283, 0.7802, 0.9611], ["La", 0.844, 0.8166, 0.8681], ["O", 0.544, 0.4549, 0.9083], ["O", 0.4703, 0.6909, 0.689], ["O", 0.9007, 0.9556, 0.6925], ["Zr", 0.5044, 0.1182, 0.7256], ["O", 0.6753, 0.3211, 0.732], ["O", 0.0625, 0.0662, 0.912], ["Zr", 0.5343, 0.8753, 0.6687], ["O", 0.9648, 0.7518, 0.9091], ["O", 0.8727, 0.7401, 0.7435], ["La", 0.3441, 0.7153, 0.8256], ["Zr", 0.6492, 0.3814, 0.8747], ["O", 0.5579, 0.2156, 0.9078], ["O", 0.4036, 0.183, 0.75], ["Zr", 0.1208, 0.7409, 0.8787], ["Zr", 0.4938, 0.5625, 0.8743], ["O", 0.9869, 0.974, 0.6365], ["O", 0.869, 0.6799, 0.6368], ["O", 0.1589, 0.931, 0.7547], ["O", 0.3349, 0.179, 0.6399], ["O", 0.9775, 0.9921, 0.9619], ["Zr", 0.9247, 0.5743, 0.9352], ["O", 0.1108, 0.7362, 0.7146], ["O", 0.3046, 0.194, 0.8059], ["O", 0.4813, 0.5055, 0.6379], ["O", 0.1828, 0.3709, 0.636], ["O", 0.8288, 0.1713, 0.91], ["Zr", 0.9743, 0.1585, 0.9359], ["Zr", 0.9534, 0.5792, 0.8183], ["O", 0.5425, 0.1689, 0.8538], ["O", 0.3137, 0.151, 0.8802], ["O", 0.8242, 0.1471, 0.8455], ["O", 0.0158, 0.4921, 0.9613], ["Zr", 0.0385, 0.4589, 0.7154], ["Zr", 0.6658, 0.1511, 0.8252], ["O", 0.9213, 0.5012, 0.7459], ["O", 0.7759, 0.1158, 0.7903], ["O", 0.3769, 0.71, 0.6367]]}, "structure_after_r2scan": {"lattice_angstrom": [[9.567, 5.524, 0.0], [-9.567, 5.524, 0.0], [0.0, 0.0, 46.875]], "sites_fractional": [["Ga", 0.0005, 0.5025, 0.5979], ["Ga", 0.1714, 0.8377, 0.6003], ["Ga", 0.0027, 0.0029, 0.5973], ["Ga", 0.1708, 0.3452, 0.5977], ["Ga", 0.3426, 0.68, 0.5977], ["Ga", 0.3368, 0.176, 0.5996], ["Ga", 0.502, 0.5081, 0.5984], ["Ga", 0.6708, 0.8391, 0.5993], ["Ga", 0.5077, 0.0088, 0.5992], ["Ga", 0.6675, 0.3431, 0.599], ["Ga", 0.8411, 0.6704, 0.5979], ["Ga", 0.8428, 0.1713, 0.5979], ["N", 0.1705, 0.6723, 0.5856], ["N", 0.3374, 0.0068, 0.5865], ["N", 0.1695, 0.1739, 0.5858], ["N", 0.3386, 0.5108, 0.5841], ["N", 0.5094, 0.8449, 0.5844], ["N", 0.5004, 0.3399, 0.5848], ["N", 0.6726, 0.6728, 0.5857], ["N", 0.8361, 0.0015, 0.5842], ["N", 0.673, 0.1761, 0.586], ["N", 0.8346, 0.5035, 0.584], ["N", 0.008, 0.8385, 0.5845], ["N", 0.0046, 0.3405, 0.5837], ["Ga", 0.167, 0.6674, 0.5436], ["Ga", 0.3336, 0.0007, 0.544], ["Ga", 0.1673, 0.1678, 0.5436], ["Ga", 0.3341, 0.5014, 0.543], ["Ga", 0.5018, 0.8352, 0.5431], ["Ga", 0.5, 0.3341, 0.5434], ["Ga", 0.6675, 0.6676, 0.5437], ["Ga", 0.8331, 0.9998, 0.543], ["Ga", 0.6676, 0.1682, 0.5439], ["Ga", 0.8331, 0.5001, 0.5429], ["Ga", 0.0014, 0.8338, 0.5432], ["Ga", 0.0006, 0.3344, 0.5428], ["N", 0.0, 0.5, 0.5295], ["N", 0.1667, 0.8333, 0.5295], ["N", 0.0, 0.0, 0.5295], ["N", 0.1667, 0.3333, 0.5295], ["N", 0.3333, 0.6667, 0.5295], ["N", 0.3333, 0.1667, 0.5295], ["N", 0.5, 0.5, 0.5295], ["N", 0.6667, 0.8333, 0.5295], ["N", 0.5, 0.0, 0.5295], ["N", 0.6667, 0.3333, 0.5295], ["N", 0.8333, 0.6667, 0.5295], ["N", 0.8333, 0.1667, 0.5295], ["Ga", 0.0, 0.5, 0.4877], ["Ga", 0.1667, 0.8333, 0.4877], ["Ga", 0.0, 0.0, 0.4877], ["Ga", 0.1667, 0.3333, 0.4877], ["Ga", 0.3333, 0.6667, 0.4877], ["Ga", 0.3333, 0.1667, 0.4877], ["Ga", 0.5, 0.5, 0.4877], ["Ga", 0.6667, 0.8333, 0.4877], ["Ga", 0.5, 0.0, 0.4877], ["Ga", 0.6667, 0.3333, 0.4877], ["Ga", 0.8333, 0.6667, 0.4877], ["Ga", 0.8333, 0.1667, 0.4877], ["N", 0.1667, 0.6667, 0.4741], ["N", 0.3333, 1.0, 0.4741], ["N", 0.1667, 0.1667, 0.4741], ["N", 0.3333, 0.5, 0.4741], ["N", 0.5, 0.8333, 0.4741], ["N", 0.5, 0.3333, 0.4741], ["N", 0.6667, 0.6667, 0.4741], ["N", 0.8333, 1.0, 0.4741], ["N", 0.6667, 0.1667, 0.4741], ["N", 0.8333, 0.5, 0.4741], ["N", 0.0, 0.8333, 0.4741], ["N", 1.0, 0.3333, 0.4741], ["Ga", 0.1667, 0.6667, 0.4323], ["Ga", 0.3333, 1.0, 0.4323], ["Ga", 0.1667, 0.1667, 0.4323], ["Ga", 0.3333, 0.5, 0.4323], ["Ga", 0.5, 0.8333, 0.4323], ["Ga", 0.5, 0.3333, 0.4323], ["Ga", 0.6667, 0.6667, 0.4323], ["Ga", 0.8333, 1.0, 0.4323], ["Ga", 0.6667, 0.1667, 0.4323], ["Ga", 0.8333, 0.5, 0.4323], ["Ga", 0.0, 0.8333, 0.4323], ["Ga", 1.0, 0.3333, 0.4323], ["N", 0.0, 0.5, 0.4187], ["N", 0.1667, 0.8333, 0.4187], ["N", 0.0, 0.0, 0.4187], ["N", 0.1667, 0.3333, 0.4187], ["N", 0.3333, 0.6667, 0.4187], ["N", 0.3333, 0.1667, 0.4187], ["N", 0.5, 0.5, 0.4187], ["N", 0.6667, 0.8333, 0.4187], ["N", 0.5, 0.0, 0.4187], ["N", 0.6667, 0.3333, 0.4187], ["N", 0.8333, 0.6667, 0.4187], ["N", 0.8333, 0.1667, 0.4187], ["Ga", 0.0, 0.5, 0.3769], ["Ga", 0.1667, 0.8333, 0.3769], ["Ga", 0.0, 0.0, 0.3769], ["Ga", 0.1667, 0.3333, 0.3769], ["Ga", 0.3333, 0.6667, 0.3769], ["Ga", 0.3333, 0.1667, 0.3769], ["Ga", 0.5, 0.5, 0.3769], ["Ga", 0.6667, 0.8333, 0.3769], ["Ga", 0.5, 0.0, 0.3769], ["Ga", 0.6667, 0.3333, 0.3769], ["Ga", 0.8333, 0.6667, 0.3769], ["Ga", 0.8333, 0.1667, 0.3769], ["N", 0.1667, 0.6667, 0.3633], ["N", 0.3333, 1.0, 0.3633], ["N", 0.1667, 0.1667, 0.3633], ["N", 0.3333, 0.5, 0.3633], ["N", 0.5, 0.8333, 0.3633], ["N", 0.5, 0.3333, 0.3633], ["N", 0.6667, 0.6667, 0.3633], ["N", 0.8333, 1.0, 0.3633], ["N", 0.6667, 0.1667, 0.3633], ["N", 0.8333, 0.5, 0.3633], ["N", 0.0, 0.8333, 0.3633], ["N", 1.0, 0.3333, 0.3633], ["H", 0.3333, 1.0, 0.3415], ["H", 0.1667, 0.1667, 0.3415], ["H", 0.3333, 0.5, 0.3415], ["H", 0.5, 0.8333, 0.3415], ["H", 0.6667, 0.6667, 0.3415], ["H", 0.6667, 0.1667, 0.3415], ["H", 0.8333, 0.5, 0.3415], ["H", 0.0, 0.8333, 0.3415], ["H", 1.0, 0.3333, 0.3415], ["Ga", 0.9996, 0.4928, 0.0009], ["Ga", 0.1562, 0.8213, 0.9991], ["Ga", 0.9941, 0.9962, 0.001], ["Ga", 0.1636, 0.3276, 0.0006], ["Ga", 0.3331, 0.6678, 0.0012], ["Ga", 0.3235, 0.1537, 0.9965], ["Ga", 0.4919, 0.4902, 0.0005], ["Ga", 0.6615, 0.8255, 0.0006], ["Ga", 0.5016, 0.9949, 0.9989], ["Ga", 0.6677, 0.3284, 0.9987], ["Ga", 0.8303, 0.661, 0.0007], ["Ga", 0.8283, 0.1598, 0.0017], ["N", 0.1638, 0.6618, 0.0141], ["N", 0.3288, 0.9904, 0.0112], ["N", 0.1653, 0.1621, 0.0136], ["N", 0.3294, 0.4973, 0.0137], ["N", 0.4992, 0.8303, 0.0145], ["N", 0.4943, 0.3221, 0.0116], ["N", 0.6619, 0.6578, 0.0136], ["N", 0.8264, 0.9918, 0.0144], ["N", 0.6628, 0.162, 0.0143], ["N", 0.8334, 0.4963, 0.0135], ["N", 0.9943, 0.8289, 0.014], ["N", 0.9972, 0.3269, 0.0144], ["Ga", 0.1664, 0.6665, 0.0555], ["Ga", 0.333, 0.999, 0.054], ["Ga", 0.1673, 0.1663, 0.0551], ["Ga", 0.3328, 0.4998, 0.0554], ["Ga", 0.5003, 0.8337, 0.0556], ["Ga", 0.499, 0.3307, 0.0543], ["Ga", 0.6663, 0.6657, 0.0554], ["Ga", 0.8324, 0.9988, 0.0557], ["Ga", 0.6658, 0.1661, 0.0554], ["Ga", 0.8332, 0.4993, 0.0552], ["Ga", 0.9993, 0.8328, 0.0554], ["Ga", 0.9999, 0.3327, 0.0557], ["N", 0.0, 0.5, 0.0691], ["N", 0.1667, 0.8333, 0.0691], ["N", 0.0, 0.0, 0.0691], ["N", 0.1667, 0.3333, 0.0691], ["N", 0.3333, 0.6667, 0.0691], ["N", 0.3333, 0.1667, 0.0691], ["N", 0.5, 0.5, 0.0691], ["N", 0.6667, 0.8333, 0.0691], ["N", 0.5, 0.0, 0.0691], ["N", 0.6667, 0.3333, 0.0691], ["N", 0.8333, 0.6667, 0.0691], ["N", 0.8333, 0.1667, 0.0691], ["Ga", 0.0, 0.5, 0.1108], ["Ga", 0.1667, 0.8333, 0.1108], ["Ga", 0.0, 0.0, 0.1108], ["Ga", 0.1667, 0.3333, 0.1108], ["Ga", 0.3333, 0.6667, 0.1108], ["Ga", 0.3333, 0.1667, 0.1108], ["Ga", 0.5, 0.5, 0.1108], ["Ga", 0.6667, 0.8333, 0.1108], ["Ga", 0.5, 0.0, 0.1108], ["Ga", 0.6667, 0.3333, 0.1108], ["Ga", 0.8333, 0.6667, 0.1108], ["Ga", 0.8333, 0.1667, 0.1108], ["N", 0.1667, 0.6667, 0.1245], ["N", 0.3333, 1.0, 0.1245], ["N", 0.1667, 0.1667, 0.1245], ["N", 0.3333, 0.5, 0.1245], ["N", 0.5, 0.8333, 0.1245], ["N", 0.5, 0.3333, 0.1245], ["N", 0.6667, 0.6667, 0.1245], ["N", 0.8333, 1.0, 0.1245], ["N", 0.6667, 0.1667, 0.1245], ["N", 0.8333, 0.5, 0.1245], ["N", 0.0, 0.8333, 0.1245], ["N", 1.0, 0.3333, 0.1245], ["Ga", 0.1667, 0.6667, 0.1662], ["Ga", 0.3333, 1.0, 0.1662], ["Ga", 0.1667, 0.1667, 0.1662], ["Ga", 0.3333, 0.5, 0.1662], ["Ga", 0.5, 0.8333, 0.1662], ["Ga", 0.5, 0.3333, 0.1662], ["Ga", 0.6667, 0.6667, 0.1662], ["Ga", 0.8333, 1.0, 0.1662], ["Ga", 0.6667, 0.1667, 0.1662], ["Ga", 0.8333, 0.5, 0.1662], ["Ga", 0.0, 0.8333, 0.1662], ["Ga", 1.0, 0.3333, 0.1662], ["N", 0.0, 0.5, 0.1799], ["N", 0.1667, 0.8333, 0.1799], ["N", 0.0, 0.0, 0.1799], ["N", 0.1667, 0.3333, 0.1799], ["N", 0.3333, 0.6667, 0.1799], ["N", 0.3333, 0.1667, 0.1799], ["N", 0.5, 0.5, 0.1799], ["N", 0.6667, 0.8333, 0.1799], ["N", 0.5, 0.0, 0.1799], ["N", 0.6667, 0.3333, 0.1799], ["N", 0.8333, 0.6667, 0.1799], ["N", 0.8333, 0.1667, 0.1799], ["Ga", 0.0, 0.5, 0.2216], ["Ga", 0.1667, 0.8333, 0.2216], ["Ga", 0.0, 0.0, 0.2216], ["Ga", 0.1667, 0.3333, 0.2216], ["Ga", 0.3333, 0.6667, 0.2216], ["Ga", 0.3333, 0.1667, 0.2216], ["Ga", 0.5, 0.5, 0.2216], ["Ga", 0.6667, 0.8333, 0.2216], ["Ga", 0.5, 0.0, 0.2216], ["Ga", 0.6667, 0.3333, 0.2216], ["Ga", 0.8333, 0.6667, 0.2216], ["Ga", 0.8333, 0.1667, 0.2216], ["N", 0.1667, 0.6667, 0.2353], ["N", 0.3333, 1.0, 0.2353], ["N", 0.1667, 0.1667, 0.2353], ["N", 0.3333, 0.5, 0.2353], ["N", 0.5, 0.8333, 0.2353], ["N", 0.5, 0.3333, 0.2353], ["N", 0.6667, 0.6667, 0.2353], ["N", 0.8333, 1.0, 0.2353], ["N", 0.6667, 0.1667, 0.2353], ["N", 0.8333, 0.5, 0.2353], ["N", 0.0, 0.8333, 0.2353], ["N", 1.0, 0.3333, 0.2353], ["H", 0.3333, 1.0, 0.257], ["H", 0.1667, 0.1667, 0.257], ["H", 0.3333, 0.5, 0.257], ["H", 0.5, 0.8333, 0.257], ["H", 0.6667, 0.6667, 0.257], ["H", 0.6667, 0.1667, 0.257], ["H", 0.8333, 0.5, 0.257], ["H", 0.0, 0.8333, 0.257], ["H", 1.0, 0.3333, 0.257], ["Zr", 0.8435, 0.8322, 0.6587], ["O", 0.4278, 0.9194, 0.753], ["O", 0.7192, 0.6106, 0.8689], ["O", 0.6917, 0.1148, 0.7407], ["Zr", 0.8726, 0.0942, 0.7223], ["O", 0.0738, 0.1032, 0.7323], ["O", 0.8102, 0.6189, 0.8005], ["O", 0.8315, 0.1525, 0.9629], ["O", 0.1158, 0.3437, 0.9114], ["O", 0.1486, 0.7137, 0.7934], ["O", 0.5419, 0.972, 0.9068], ["La", 0.7868, 0.2668, 0.6637], ["O", 0.973, 0.4227, 0.7967], ["O", 0.3219, 0.8701, 0.8602], ["Zr", 0.5085, 0.8119, 0.9323], ["O", 0.2466, 0.9262, 0.9085], ["La", 0.5419, 0.4004, 0.7947], ["O", 0.1839, 0.8356, 0.6411], ["Zr", 0.322, 0.5451, 0.6605], ["O", 0.0932, 0.7847, 0.9615], ["O", 0.5111, 0.014, 0.6392], ["O", 0.9762, 0.2986, 0.7453], ["O", 0.5338, 0.7253, 0.8492], ["La", 0.1136, 0.1852, 0.6684], ["O", 0.3398, 0.3951, 0.6861], ["Zr", 0.1992, 0.5199, 0.9365], ["O", 0.9132, 0.7343, 0.6888], ["O", 0.1908, 0.0181, 0.6871], ["O", 0.0075, 0.7626, 0.8488], ["O", 0.1117, 0.6042, 0.9103], ["Zr", 0.226, 0.1606, 0.7646], ["O", 0.8396, 0.8901, 0.8125], ["Zr", 0.6148, 0.9484, 0.7717], ["O", 0.3056, 0.3743, 0.758], ["Zr", 0.93, 0.0956, 0.8154], ["Zr", 0.0266, 0.6554, 0.6641], ["O", 0.1595, 0.3296, 0.9609], ["O", 0.63, 0.5176, 0.6952], ["O", 0.7913, 0.9428, 0.7531], ["Zr", 0.5144, 0.3811, 0.6647], ["O", 0.9761, 0.5028, 0.6365], ["O", 0.6408, 0.5579, 0.754], ["O", 0.275, 0.502, 0.8103], ["Zr", 0.8154, 0.3165, 0.764], ["O", 0.0817, 0.2057, 0.7877], ["O", 0.5107, 0.4099, 0.8459], ["Zr", 0.7655, 0.7552, 0.7765], ["O", 0.6516, 0.3589, 0.6382], ["O", 0.1079, 0.5935, 0.8508], ["O", 0.8303, 0.4538, 0.9039], ["Zr", 0.4263, 0.047, 0.8856], ["O", 0.8094, 0.4108, 0.8452], ["La", 0.3354, 0.2982, 0.9226], ["O", 0.8053, 0.6331, 0.96], ["O", 0.7115, 0.0313, 0.6893], ["Zr", 0.6412, 0.6221, 0.9387], ["O", 0.7019, 0.325, 0.9607], ["Zr", 0.793, 0.5583, 0.7226], ["Zr", 0.153, 0.4172, 0.7789], ["Zr", 0.0466, 0.904, 0.718], ["O", 0.6617, 0.2827, 0.7931], ["O", 0.2822, 0.1184, 0.957], ["O", 0.499, 0.2061, 0.6865], ["O", 0.3856, 0.6137, 0.9134], ["Zr", 0.341, 0.0202, 0.6633], ["O", 0.5679, 0.7445, 0.7757], ["Zr", 0.217, 0.7844, 0.7534], ["O", 0.3381, 0.6893, 0.9616], ["O", 0.9823, 0.2778, 0.6933], ["O", 0.4248, 0.9486, 0.6929], ["O", 0.6812, 0.8419, 0.6399], ["Zr", 0.6772, 0.1679, 0.9353], ["O", 0.2159, 0.574, 0.7454], ["Zr", 0.2812, 0.2516, 0.8476], ["O", 0.5384, 0.9925, 0.9603], ["Zr", 0.1077, 0.9422, 0.9359], ["O", 0.0689, 0.128, 0.8463], ["O", 0.8968, 0.4888, 0.6915], ["O", 0.8737, 0.1756, 0.6357], ["O", 0.6504, 0.7568, 0.9075], ["O", 0.3053, 0.4125, 0.8712], ["O", 0.5453, 0.9691, 0.8109], ["La", 0.4568, 0.5534, 0.7283], ["O", 0.169, 0.5728, 0.6803], ["La", 0.9804, 0.3665, 0.8743], ["O", 0.4776, 0.4814, 0.961], ["O", 0.6349, 0.7868, 0.9614], ["La", 0.8624, 0.8386, 0.8689], ["O", 0.5562, 0.468, 0.9082], ["O", 0.4769, 0.6996, 0.6887], ["O", 0.9121, 0.9668, 0.6931], ["Zr", 0.5172, 0.132, 0.7258], ["O", 0.6867, 0.3355, 0.7321], ["O", 0.0404, 0.0495, 0.91], ["Zr", 0.5445, 0.8849, 0.6688], ["O", 0.9757, 0.7591, 0.9092], ["O", 0.8848, 0.7554, 0.7436], ["La", 0.3577, 0.7322, 0.8256], ["Zr", 0.6622, 0.3969, 0.8748], ["O", 0.566, 0.2272, 0.9082], ["O", 0.415, 0.1965, 0.7496], ["Zr", 0.1323, 0.753, 0.8787], ["Zr", 0.5085, 0.5776, 0.8738], ["O", 0.9957, 0.9853, 0.6368], ["O", 0.8734, 0.6888, 0.6369], ["O", 0.1712, 0.9463, 0.755], ["O", 0.3419, 0.1858, 0.6399], ["O", 0.9883, 0.003, 0.9621], ["Zr", 0.9374, 0.5853, 0.9353], ["O", 0.122, 0.7497, 0.7154], ["O", 0.318, 0.2124, 0.8057], ["O", 0.4862, 0.5105, 0.6376], ["O", 0.1869, 0.3761, 0.6365], ["O", 0.8382, 0.1849, 0.91], ["Zr", 0.9805, 0.1643, 0.935], ["Zr", 0.9664, 0.5942, 0.8183], ["O", 0.5555, 0.1834, 0.8541], ["O", 0.3225, 0.1655, 0.8802], ["O", 0.8395, 0.1645, 0.8453], ["O", 0.0243, 0.4985, 0.9611], ["Zr", 0.0508, 0.4738, 0.7155], ["Zr", 0.6802, 0.1695, 0.8252], ["O", 0.9333, 0.5166, 0.746], ["O", 0.7895, 0.133, 0.7904], ["O", 0.3817, 0.7141, 0.6363]]}, "definitions": "The barrier for holes is the channel's valence edge less the insulator's, and that for electrons is the insulator's conduction edge less the channel's. By our own rule, the glass's valence edge passes over one filled level for every 20 anions, which in oxides usually puts it 0.2 to 0.7 eV under the highest, and with nitrogen can put it further. Its conduction edge passes over up to as many empty levels that are spread over fewer than ten atoms.", "run_times": ["r²SCAN and HSE06 on the channel's crystal (4 atoms): 11 s on 16 vCPUs (Intel Xeon).", "melt, quench and vibrations of the glass with PET-MAD, 6 runs (87 atoms): 1,608 to 2,473 s each on 4 vCPUs (AMD EPYC).", "r²SCAN relaxation of the glass in the DFT code, 6 runs (87 atoms): 138 to 310 s each on 16 vCPUs (AMD EPYC, Intel Xeon).", "levels of the glass in the DFT code, once with HSE06 and twice with dielectric-dependent PBE0, 6 runs (87 atoms): 218 to 367 s each on 16 vCPUs (AMD EPYC, Intel Xeon).", "melt and quench of the insulator on the channel with PET-MAD, 10 runs (293 atoms): 1,177 to 1,541 s each on 16 vCPUs (AMD EPYC).", "r²SCAN relaxation of the stack in the DFT code, 10 runs (383 atoms): 497 to 1,915 s each on 16 vCPUs (Intel Xeon)."]}